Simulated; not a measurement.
{"formula": "NH4Fe(HCO2)Cl2", "space_group": "C2/c", "property": "shifts of the vibrations at Γ with pressure", "method": {"name": "harmonic modes at Γ, from force constants by displacements in r²SCAN+U+rVV10, in cells with 2% less and more volume, with the shape and atoms relaxed, in the same magnetic order", "program": "The DFT code, with our own scripts for the modes and their slopes", "known_error": "We haven't tested a magnet's slopes against measurement, but in 14 insulators without moments, half of 62 measured slopes, all under 10 cm⁻¹ per GPa, were met within 0.4."}, "notes": ["A Grüneisen parameter is −d ln ν/d ln V, and a slope is that times the frequency over the bulk modulus, both at zero pressure and 0 K.", "A line whose frequency is imaginary or zero is given no shift.", "In our tests, two codes' Grüneisen parameters differed by up to 0.15 for lines above 170 cm⁻¹, and mostly by up to 0.4 for those from 90 to 150, and none under 90 was compared. For a line near 90 cm⁻¹ that pressure softens fast, they were −5.9 and −4.4.", "Polar modes are taken at their transverse frequencies.", "The cell's angles change too, so the axes' changes needn't add up to the volume's.", "A negative frequency is an imaginary one.", "The remaining notes are on the crystal's structure and ground state.", "In our tests on oxides, the gap in r²SCAN with a U missed measured ones by 0.5 eV on average, and was about as often too wide as too narrow.", "r²SCAN+U+rVV10 can choose the wrong magnetic order, or give one to a crystal that really has none."], "caution": "Some of these results are doubtful; see the notes after them.", "values": {"highest_mode_slope_cm-1_per_GPa": 2.4, "highest_mode_gruneisen_parameter": 0.02, "least_gruneisen_parameter_of_modes_from_50_cm-1": null, "modes": [{"frequency_cm-1": -16, "symmetry": "Bg", "allowed_in": "Raman", "gruneisen_parameter": null, "slope_cm-1_per_GPa": null, "kinetic_energy_and_motion": "Cl 50%, O 29%"}, {"frequency_cm-1": 88, "symmetry": "Bu", "allowed_in": "infrared", "gruneisen_parameter": -1.1, "slope_cm-1_per_GPa": -4.7, "kinetic_energy_and_motion": "Cl 47%, O 17%, Fe 16%"}, {"frequency_cm-1": 96, "symmetry": "Au", "allowed_in": "infrared", "gruneisen_parameter": -0.5, "slope_cm-1_per_GPa": -2.0, "kinetic_energy_and_motion": "O 39%, Fe 37%, Cl 23%"}, {"frequency_cm-1": 102, "symmetry": "Bu", "allowed_in": "infrared", "gruneisen_parameter": -0.2, "slope_cm-1_per_GPa": -1.1, "kinetic_energy_and_motion": "Fe 40%, Cl 22%"}, {"frequency_cm-1": 106, "symmetry": "Bg", "allowed_in": "Raman", "gruneisen_parameter": -0.3, "slope_cm-1_per_GPa": -1.3, "kinetic_energy_and_motion": "N 28%, O 27%, C 18%"}, {"frequency_cm-1": 117, "symmetry": "Ag", "allowed_in": "Raman", "gruneisen_parameter": 0.7, "slope_cm-1_per_GPa": 4.1, "kinetic_energy_and_motion": "Cl 96%"}, {"frequency_cm-1": 139, "symmetry": "Ag", "allowed_in": "Raman", "gruneisen_parameter": 0.2, "slope_cm-1_per_GPa": 1.0, "kinetic_energy_and_motion": "O 75%, Cl 16%; turns HCO₂ groups"}, {"frequency_cm-1": 141, "symmetry": "Bg", "allowed_in": "Raman", "gruneisen_parameter": 1.4, "slope_cm-1_per_GPa": 9.6, "kinetic_energy_and_motion": "Cl 43%, O 25%"}, {"frequency_cm-1": 142, "symmetry": "Bu", "allowed_in": "infrared", "gruneisen_parameter": 1.3, "slope_cm-1_per_GPa": 8.5, "kinetic_energy_and_motion": "N 48%, Cl 29%; shifts NH₄ groups"}, {"frequency_cm-1": 144, "symmetry": "Au", "allowed_in": "infrared", "gruneisen_parameter": 0.0, "slope_cm-1_per_GPa": 0.2, "kinetic_energy_and_motion": "Fe 42%, O 34%"}, {"frequency_cm-1": 148, "symmetry": "Bu", "allowed_in": "infrared", "gruneisen_parameter": 0.7, "slope_cm-1_per_GPa": 5.1, "kinetic_energy_and_motion": "N 35%, Fe 20%, O 20%"}, {"frequency_cm-1": 148, "symmetry": "Bg", "allowed_in": "Raman", "gruneisen_parameter": 1.2, "slope_cm-1_per_GPa": 8.7, "kinetic_energy_and_motion": "N 56%, Cl 19%, H 17%; shifts NH₄ groups"}, {"frequency_cm-1": 153, "symmetry": "Ag", "allowed_in": "Raman", "gruneisen_parameter": 0.9, "slope_cm-1_per_GPa": 6.5, "kinetic_energy_and_motion": "Cl 83%"}, {"frequency_cm-1": 156, "symmetry": "Au", "allowed_in": "infrared", "gruneisen_parameter": 0.6, "slope_cm-1_per_GPa": 4.2, "kinetic_energy_and_motion": "Cl 64%, Fe 27%"}, {"frequency_cm-1": 169, "symmetry": "Au", "allowed_in": "infrared", "gruneisen_parameter": 0.6, "slope_cm-1_per_GPa": 5.0, "kinetic_energy_and_motion": "Fe 48%, Cl 32%"}, {"frequency_cm-1": 172, "symmetry": "Bu", "allowed_in": "infrared", "gruneisen_parameter": 1.11, "slope_cm-1_per_GPa": 9.0, "kinetic_energy_and_motion": "Fe 29%, O 24%, C 18%"}, {"frequency_cm-1": 182, "symmetry": "Ag", "allowed_in": "Raman", "gruneisen_parameter": 1.25, "slope_cm-1_per_GPa": 10.8, "kinetic_energy_and_motion": "N 51%, Cl 23%, H 16%; shifts NH₄ groups"}, {"frequency_cm-1": 189, "symmetry": "Bg", "allowed_in": "Raman", "gruneisen_parameter": 0.84, "slope_cm-1_per_GPa": 7.5, "kinetic_energy_and_motion": "Cl 62%, N 15%"}, {"frequency_cm-1": 193, "symmetry": "Au", "allowed_in": "infrared", "gruneisen_parameter": 1.08, "slope_cm-1_per_GPa": 9.8, "kinetic_energy_and_motion": "N 50%, H 19%, Fe 16%; shifts NH₄ groups"}, {"frequency_cm-1": 195, "symmetry": "Bg", "allowed_in": "Raman", "gruneisen_parameter": 0.84, "slope_cm-1_per_GPa": 7.7, "kinetic_energy_and_motion": "Cl 63%, O 24%"}, {"frequency_cm-1": 200, "symmetry": "Bu", "allowed_in": "infrared", "gruneisen_parameter": 0.94, "slope_cm-1_per_GPa": 8.8, "kinetic_energy_and_motion": "Cl 44%, Fe 43%"}, {"frequency_cm-1": 201, "symmetry": "Ag", "allowed_in": "Raman", "gruneisen_parameter": 1.2, "slope_cm-1_per_GPa": 11.3, "kinetic_energy_and_motion": "Cl 59%, N 17%"}, {"frequency_cm-1": 227, "symmetry": "Bg", "allowed_in": "Raman", "gruneisen_parameter": 0.73, "slope_cm-1_per_GPa": 7.8, "kinetic_energy_and_motion": "Cl 38%, O 21%, N 18%"}, {"frequency_cm-1": 227, "symmetry": "Bu", "allowed_in": "infrared", "gruneisen_parameter": 0.52, "slope_cm-1_per_GPa": 5.5, "kinetic_energy_and_motion": "O 38%, Fe 20%"}, {"frequency_cm-1": 228, "symmetry": "Au", "allowed_in": "infrared", "gruneisen_parameter": 1.11, "slope_cm-1_per_GPa": 11.9, "kinetic_energy_and_motion": "Cl 72%"}, {"frequency_cm-1": 235, "symmetry": "Bu", "allowed_in": "infrared", "gruneisen_parameter": 0.79, "slope_cm-1_per_GPa": 8.7, "kinetic_energy_and_motion": "Cl 47%, Fe 36%"}, {"frequency_cm-1": 242, "symmetry": "Au", "allowed_in": "infrared", "gruneisen_parameter": 0.96, "slope_cm-1_per_GPa": 10.9, "kinetic_energy_and_motion": "Cl 50%, Fe 47%"}, {"frequency_cm-1": 272, "symmetry": "Bu", "allowed_in": "infrared", "gruneisen_parameter": -0.03, "slope_cm-1_per_GPa": -0.4, "kinetic_energy_and_motion": "H 38%, O 22%, C 21%; turns HCO₂ groups"}, {"frequency_cm-1": 276, "symmetry": "Bg", "allowed_in": "Raman", "gruneisen_parameter": 0.22, "slope_cm-1_per_GPa": 2.9, "kinetic_energy_and_motion": "O 38%, H 32%, C 19%; turns HCO₂ groups"}, {"frequency_cm-1": 297, "symmetry": "Bg", "allowed_in": "Raman", "gruneisen_parameter": -1.16, "slope_cm-1_per_GPa": -16.2, "kinetic_energy_and_motion": "H 82%; turns NH₄ groups"}, {"frequency_cm-1": 299, "symmetry": "Ag", "allowed_in": "Raman", "gruneisen_parameter": 0.3, "slope_cm-1_per_GPa": 4.1, "kinetic_energy_and_motion": "H 41%, O 30%, Cl 17%"}, {"frequency_cm-1": 302, "symmetry": "Bu", "allowed_in": "infrared", "gruneisen_parameter": -0.95, "slope_cm-1_per_GPa": -13.5, "kinetic_energy_and_motion": "H 72%, O 15%; turns NH₄ groups"}, {"frequency_cm-1": 307, "symmetry": "Au", "allowed_in": "infrared", "gruneisen_parameter": null, "slope_cm-1_per_GPa": null, "kinetic_energy_and_motion": "H 79%; turns NH₄ groups"}, {"frequency_cm-1": 311, "symmetry": "Ag", "allowed_in": "Raman", "gruneisen_parameter": 0.25, "slope_cm-1_per_GPa": 3.6, "kinetic_energy_and_motion": "H 46%, O 31%"}, {"frequency_cm-1": 323, "symmetry": "Bg", "allowed_in": "Raman", "gruneisen_parameter": 0.51, "slope_cm-1_per_GPa": 7.8, "kinetic_energy_and_motion": "O 68%, H 20%; turns HCO₂ groups"}, {"frequency_cm-1": 346, "symmetry": "Bu", "allowed_in": "infrared", "gruneisen_parameter": 0.42, "slope_cm-1_per_GPa": 6.8, "kinetic_energy_and_motion": "O 52%, H 21%, Fe 20%; turns HCO₂ groups"}, {"frequency_cm-1": 351, "symmetry": "Au", "allowed_in": "infrared", "gruneisen_parameter": 0.34, "slope_cm-1_per_GPa": 5.6, "kinetic_energy_and_motion": "O 38%, Fe 37%, C 15%; stretches Fe–O"}, {"frequency_cm-1": 463, "symmetry": "Bu", "allowed_in": "infrared", "gruneisen_parameter": 0.04, "slope_cm-1_per_GPa": 0.9, "kinetic_energy_and_motion": "H 86%; turns NH₄ groups"}, {"frequency_cm-1": 464, "symmetry": "Bg", "allowed_in": "Raman", "gruneisen_parameter": 0.03, "slope_cm-1_per_GPa": 0.7, "kinetic_energy_and_motion": "H 88%; turns NH₄ groups"}, {"frequency_cm-1": 765, "symmetry": "Ag", "allowed_in": "Raman", "gruneisen_parameter": 0.04, "slope_cm-1_per_GPa": 1.5, "kinetic_energy_and_motion": "O 75%, C 23%; bends HCO₂ groups"}, {"frequency_cm-1": 767, "symmetry": "Au", "allowed_in": "infrared", "gruneisen_parameter": 0.05, "slope_cm-1_per_GPa": 1.6, "kinetic_energy_and_motion": "O 75%, C 23%; bends HCO₂ groups"}, {"frequency_cm-1": 1046, "symmetry": "Bu", "allowed_in": "infrared", "gruneisen_parameter": 0.09, "slope_cm-1_per_GPa": 4.5, "kinetic_energy_and_motion": "H 56%, C 38%; bends HCO₂ groups"}, {"frequency_cm-1": 1046, "symmetry": "Bg", "allowed_in": "Raman", "gruneisen_parameter": 0.09, "slope_cm-1_per_GPa": 4.5, "kinetic_energy_and_motion": "H 56%, C 38%; bends HCO₂ groups"}, {"frequency_cm-1": 1377, "symmetry": "Ag", "allowed_in": "Raman", "gruneisen_parameter": 0.02, "slope_cm-1_per_GPa": 1.1, "kinetic_energy_and_motion": "O 55%, C 40%; stretches C–O symmetrically"}, {"frequency_cm-1": 1379, "symmetry": "Au", "allowed_in": "infrared", "gruneisen_parameter": 0.02, "slope_cm-1_per_GPa": 1.3, "kinetic_energy_and_motion": "O 56%, C 40%; stretches C–O symmetrically"}, {"frequency_cm-1": 1422, "symmetry": "Bu", "allowed_in": "infrared", "gruneisen_parameter": -0.09, "slope_cm-1_per_GPa": -6.2, "kinetic_energy_and_motion": "H 83%; bends NH₄ groups"}, {"frequency_cm-1": 1424, "symmetry": "Bg", "allowed_in": "Raman", "gruneisen_parameter": 0.0, "slope_cm-1_per_GPa": -0.1, "kinetic_energy_and_motion": "H 86%; bends HCO₂ groups"}, {"frequency_cm-1": 1426, "symmetry": "Bu", "allowed_in": "infrared", "gruneisen_parameter": 0.0, "slope_cm-1_per_GPa": 0.3, "kinetic_energy_and_motion": "H 86%; bends HCO₂ groups"}, {"frequency_cm-1": 1443, "symmetry": "Bg", "allowed_in": "Raman", "gruneisen_parameter": -0.03, "slope_cm-1_per_GPa": -1.9, "kinetic_energy_and_motion": "H 87%; bends NH₄ groups"}, {"frequency_cm-1": 1478, "symmetry": "Bu", "allowed_in": "infrared", "gruneisen_parameter": -0.06, "slope_cm-1_per_GPa": -4.2, "kinetic_energy_and_motion": "H 86%; bends NH₄ groups"}, {"frequency_cm-1": 1482, "symmetry": "Ag", "allowed_in": "Raman", "gruneisen_parameter": -0.1, "slope_cm-1_per_GPa": -6.9, "kinetic_energy_and_motion": "H 86%; bends NH₄ groups"}, {"frequency_cm-1": 1483, "symmetry": "Au", "allowed_in": "infrared", "gruneisen_parameter": -0.07, "slope_cm-1_per_GPa": -4.8, "kinetic_energy_and_motion": "H 87%; bends NH₄ groups"}, {"frequency_cm-1": 1484, "symmetry": "Bg", "allowed_in": "Raman", "gruneisen_parameter": -0.07, "slope_cm-1_per_GPa": -5.2, "kinetic_energy_and_motion": "H 87%; bends NH₄ groups"}, {"frequency_cm-1": 1575, "symmetry": "Bu", "allowed_in": "infrared", "gruneisen_parameter": 0.0, "slope_cm-1_per_GPa": 0.3, "kinetic_energy_and_motion": "C 66%, O 21%; stretches C–O antisymmetrically"}, {"frequency_cm-1": 1585, "symmetry": "Bg", "allowed_in": "Raman", "gruneisen_parameter": -0.02, "slope_cm-1_per_GPa": -1.3, "kinetic_energy_and_motion": "C 69%, O 23%; stretches C–O antisymmetrically"}, {"frequency_cm-1": 1697, "symmetry": "Au", "allowed_in": "infrared", "gruneisen_parameter": -0.06, "slope_cm-1_per_GPa": -4.7, "kinetic_energy_and_motion": "H 100%; bends NH₄ groups"}, {"frequency_cm-1": 1697, "symmetry": "Ag", "allowed_in": "Raman", "gruneisen_parameter": -0.04, "slope_cm-1_per_GPa": -3.2, "kinetic_energy_and_motion": "H 100%; bends NH₄ groups"}, {"frequency_cm-1": 1742, "symmetry": "Ag", "allowed_in": "Raman", "gruneisen_parameter": -0.03, "slope_cm-1_per_GPa": -2.4, "kinetic_energy_and_motion": "H 100%; bends NH₄ groups"}, {"frequency_cm-1": 1743, "symmetry": "Au", "allowed_in": "infrared", "gruneisen_parameter": -0.05, "slope_cm-1_per_GPa": -4.0, "kinetic_energy_and_motion": "H 100%; bends NH₄ groups"}, {"frequency_cm-1": 3055, "symmetry": "Au", "allowed_in": "infrared", "gruneisen_parameter": 0.13, "slope_cm-1_per_GPa": 18.0, "kinetic_energy_and_motion": "H 92%; stretches C–H"}, {"frequency_cm-1": 3055, "symmetry": "Ag", "allowed_in": "Raman", "gruneisen_parameter": 0.13, "slope_cm-1_per_GPa": 18.1, "kinetic_energy_and_motion": "H 92%; stretches C–H"}, {"frequency_cm-1": 3174, "symmetry": "Ag", "allowed_in": "Raman", "gruneisen_parameter": 0.06, "slope_cm-1_per_GPa": 9.4, "kinetic_energy_and_motion": "H 97%; stretches N–H"}, {"frequency_cm-1": 3180, "symmetry": "Au", "allowed_in": "infrared", "gruneisen_parameter": 0.08, "slope_cm-1_per_GPa": 11.4, "kinetic_energy_and_motion": "H 97%; stretches N–H"}, {"frequency_cm-1": 3182, "symmetry": "Bu", "allowed_in": "infrared", "gruneisen_parameter": 0.08, "slope_cm-1_per_GPa": 11.4, "kinetic_energy_and_motion": "H 91%; stretches N–H antisymmetrically"}, {"frequency_cm-1": 3183, "symmetry": "Bg", "allowed_in": "Raman", "gruneisen_parameter": 0.08, "slope_cm-1_per_GPa": 11.5, "kinetic_energy_and_motion": "H 91%; stretches N–H antisymmetrically"}, {"frequency_cm-1": 3357, "symmetry": "Ag", "allowed_in": "Raman", "gruneisen_parameter": 0.05, "slope_cm-1_per_GPa": 7.3, "kinetic_energy_and_motion": "H 94%; stretches N–H"}, {"frequency_cm-1": 3358, "symmetry": "Au", "allowed_in": "infrared", "gruneisen_parameter": 0.05, "slope_cm-1_per_GPa": 8.0, "kinetic_energy_and_motion": "H 94%; stretches N–H"}, {"frequency_cm-1": 3383, "symmetry": "Bg", "allowed_in": "Raman", "gruneisen_parameter": 0.02, "slope_cm-1_per_GPa": 2.7, "kinetic_energy_and_motion": "H 92%; stretches N–H antisymmetrically"}, {"frequency_cm-1": 3388, "symmetry": "Bu", "allowed_in": "infrared", "gruneisen_parameter": 0.02, "slope_cm-1_per_GPa": 2.4, "kinetic_energy_and_motion": "H 92%; stretches N–H antisymmetrically"}], "bulk_modulus_GPa": 21, "percent_change_of_axes_for_1_percent_of_volume": {"a": 0.91, "b": -0.09, "c": 0.06}}, "structure": {"cell": {"a": 7.842, "b": 11.04, "c": 6.912, "beta": 108.2}, "sites": [["N", "4e", 0, 0.3291, 0.25], ["H", "4e", 0, 0.6693, 0.25], ["H", "8f", 0.0182, 0.2757, 0.3779], ["H", "8f", 0.1089, 0.3843, 0.2675], ["Fe", "4a", 0, 0, 0], ["C", "4e", 0, 0.7686, 0.25], ["O", "8f", 0.0071, 0.1799, 0.59], ["Cl", "8f", 0.2326, 0.0466, 0.3324]], "relaxed_in": "r²SCAN+U+rVV10 (U = 2.5 eV on Fe)", "starting_structure": "a measured one from the Crystallography Open Database"}, "ground_state": {"method": "r²SCAN+U+rVV10", "program": "dft", "energy_above_hull_meV_per_atom": 47, "magnetic_order": "ferromagnetic", "kind_of_order_is_decided_in_this_method": false}, "notes_on_the_results": {"notes": ["Those differ slightly, which adds to the error of any difference between the runs, and can by itself fail a check.", "The line at 307 cm⁻¹ moves too unevenly on the two sides to have a single slope. Squeezing and stretching give Grüneisen parameters of 0.13 and −0.51. Any other figure for such a line is the mean of the two sides', and counts as no value.", "The lowest frequency is too near zero to tell whether the crystal would distort, since for such a vibration a real one under 35 cm⁻¹ can't be told from an imaginary one.", "Its harmonic spectrum, by frozen waves, leaves it unsettled whether any mode is imaginary. The lowest came out at 16i cm⁻¹ at Γ.", "The remaining notes are on the crystal's structure and ground state.", "The magnetic order is undecided, since the lowest states are too close to rank with confidence."]}, "run_times": {"this_property": ["r²SCAN+U+rVV10 relaxation in a fixed cell, 9 runs (24 atoms, 150 k-points, spin-polarised): from 29 s (1 step) to 95 s (6 steps) on 16 vCPUs (AMD EPYC), summing to 8.6 min.", "r²SCAN+U+rVV10 finite-difference Γ-point phonons with their ground state, 2 runs (24 atoms, 36 k-points, spin-polarised): 34 to 39 min each on 16 vCPUs.", "r²SCAN+U+rVV10 finite-difference Γ-point phonons with their ground state (24 atoms, 36 k-points, spin-polarised): 14 min on 16 vCPUs (Intel Xeon).", "Together these used 25 vCPU-hours."]}}